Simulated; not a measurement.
{"formula": "KCa4(BO3)3", "space_group": "Ama2", "property": "point defect", "of": {"defect": "Si on B's site", "site": ["B", "4b", 0.25, 0.3267, 0.8184]}, "method": {"name": "r²SCAN supercell at one k-point, searched from several starting structures in PBEsol, corrected for its size, and set against HSE06's band edges", "program": "VASP 6.6.1, with our DFT code for the band edges and the permittivity, and pydefect 0.10.1 for the correction"}, "notes": ["The remaining notes are on the crystal's structure and ground state.", "The gap in r²SCAN is typically 20 to 30% too narrow, by our tests."], "caution": "Some of these results are doubtful; see the notes after them.", "structure": {"cell": {"a": 10.602, "b": 11.477, "c": 6.508}, "sites": [["K", "4b", 0.25, 0.0812, 0.0005], ["Ca", "4a", 0, 0, 0.469], ["Ca", "4b", 0.25, 0.3468, 0.2413], ["Ca", "8c", 0.0288, 0.2866, 0.6102], ["B", "4a", 0, 0, 0.8963], ["B", "4b", 0.25, 0.1211, 0.4438], ["B", "4b", 0.25, 0.3267, 0.8184], ["O", "4a", 0, 0, 0.1063], ["O", "4b", 0.25, 0.0342, 0.586], ["O", "4b", 0.25, 0.3523, 0.6134], ["O", "8c", 0.0264, 0.3983, 0.2909], ["O", "8c", 0.1376, 0.1657, 0.3636], ["O", "8c", 0.1379, 0.3087, 0.924]], "relaxed_in": "r²SCAN", "starting_structure": "a measured one from the Crystallography Open Database"}, "values": {"host_band_gap_eV": 6.49, "stable_charges": [1, -1], "transition_levels": [{"charges": "+1/-1", "above_valence_band_eV": 4.69, "below_conduction_band_eV": 1.8}], "formation_energy_with_fermi_level_at_valence_band_top_eV": {"+1": -3.02, "0": 2.28, "-1": 6.36}, "formation_energy_with_fermi_level_in_mid_gap_eV": 0.22, "growth_for_these_energies": {"favours_the_defect": "most", "chemical_potentials_from_elements_at_0_K_eV": {"Si": -0.49, "B": -0.31}, "in_equilibrium_with": ["elemental K", "solid CaB₆ from the Materials Project", "solid Ca₂SiO₄ from the Materials Project", "solid K₂Ca₆Si₄O₁₅ from OQMD"]}}, "ground_state": {"method": "r²SCAN", "program": "our DFT code", "energy_above_hull_meV_per_atom": 0, "magnetic_order": "none"}, "notes_on_the_results": {"notes": ["Charges from +1 to −1 were calculated, in a supercell of 102 atoms whose images lie 10.6 Å apart. There, at one mean-value k-point, away from Γ, VASP relaxed 13 defect structures with PBEsol, and then, with r²SCAN, the best at each charge that the defect held. A relaxation stops, often at its first step in the second functional, once it is predicted to gain under 4 meV more in the first or 8 meV in the second, and that gain is counted. One that runs out of steps may have up to 50 meV left. The size correction (after Kumagai and Oba) uses a static permittivity of 9 to 25 by axis. Of three sites it is on the one that is lowest at a charge of +1, by 0.12 and 2.24 eV in PBEsol. Its other charges were started only there, and on another site its levels may differ.", "Aligned by the mean electrostatic potential, HSE06's valence-band top lies 0.81 eV below r²SCAN's, and its conduction-band bottom 0.26 eV above r²SCAN's, whose gap is 5.42 eV with the supercell's settings. Unless it is said below, a deep level stays put while those edges move, so its depth changes by that edge's shift.", "The level (+1/−1) takes more than one electron at once (negative U), and there the charge 0 lies 0.61 eV higher.", "At a charge of +1, it has 4 O at 1.59 to 1.69 Å, where B had 3 O at 1.38 Å, and lies 0.5 Å off the site, and one O atom has moved 0.9 Å towards the defect's site. At a charge of −1, it has 3 O at 1.64 to 1.68 Å, where B had 3 O at 1.38 Å, and lies 0.9 Å off the site.", "O₂ is taken as no richer than at 1000 K and 1 bar, and all else is at 0 K. With the Fermi level less than 3.02 eV above the valence-band top, or less than 0.13 eV below the conduction-band bottom, its energy is below zero, so it would form until it had pushed the Fermi level back. The supercell's shape and volume were held, and the strain around this Si reaches its images, so the formation energies may be too high or too low.", "Only the nearest neighbours are listed, so longer bonds may be left out. HSE06 often makes so wide a gap too narrow, by a few tenths of an eV or, in the widest, by over 2 eV, so levels may lie further from one edge or both than is given, and one just inside the true gap may be missed. The edges' error also passes into the formation energies of charged states, and of those with a shallow or localised carrier."], "on_the_method": {"known_error": "Twenty donors' levels were 0.15 eV from measured ones on average, but the seven deeper than 0.1 eV were 0.4 off and the worst 1.4; formation energies were 0.5 eV off for Schottky and Frenkel pairs, nearly all in halides, and a like calculation of neutral oxygen vacancies was 0.8 eV off."}}, "run_times": {"this_property": ["Our DFT code, r²SCAN single point (34 atoms, 24 k-points): 20 s on 4 vCPUs (AMD EPYC).", "Our DFT code, HSE06 single point with band energies (34 atoms, 18 k-points, bands at 3 k-points): 2.5 min on 16 vCPUs (AMD EPYC).", "Our DFT code, r²SCAN single point with band energies (34 atoms, 75 k-points, bands at 4 k-points): 12 s on 16 vCPUs (AMD EPYC).", "Our DFT code, r²SCAN DFPT Γ-point phonons, permittivity and Born charges with their ground state (34 atoms, 24 k-points, further k-points of its own for the field's response): 1.7 min on 16 vCPUs (AMD EPYC).", "pydefect, finite-size charge corrections, 12 runs: 2 to 4 s each on 4 vCPUs, summing to 32 s.", "Its runs, timed or not, include those on the perfect crystal, and any on an element, but not those behind its hull of competing phases."]}}